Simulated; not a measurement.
{"formula": "HfI4", "space_group": "C2/c", "property": "point defect", "of": {"defect": "Al on Hf's site"}, "method": {"name": "r²SCAN+rVV10 supercell at one k-point, searched from several starting structures in PBEsol, corrected for its size, and set against HSE06's band edges", "program": "VASP 6.6.1, with our DFT code for the band edges and the permittivity, and pydefect 0.10.1 for the correction", "known_error": "Twenty-four acceptors' levels were 0.26 eV from measured ones on average, and mostly too deep; formation energies were 0.5 eV off for Schottky and Frenkel pairs, nearly all in halides, and a like calculation of neutral oxygen vacancies was 0.8 eV off."}, "notes": ["Charges from +1 to −1 were calculated, in a supercell of 60 atoms whose images lie 11.8 Å apart. There, at one mean-value k-point, away from Γ, VASP relaxed ten defect structures with PBEsol, and then, with r²SCAN+rVV10, the best at each charge that the defect held. A relaxation stops, often at its first step in the second functional, once it is predicted to gain under 4 meV more in the first or 8 meV in the second, and that gain is counted. One that runs out of steps may have up to 50 meV left. The size correction (after Kumagai and Oba) uses a static permittivity of 5.5 to 9.0 by axis.", "I₂ is taken as no richer than at 1000 K and 1 bar, and all else is at 0 K.", "The remaining notes are on the crystal's structure and ground state.", "The gap of a halide in r²SCAN+rVV10 is typically 25 to 35% too narrow, by our tests.", "With spin–orbit coupling a gap in r²SCAN+rVV10 is usually too narrow, so it needn't be nearer the real one than the gap without."], "caution": "Some of these results are doubtful; see the notes after them.", "values": {"host_band_gap_eV": 2.86, "stable_charges": [1, 0, -1], "transition_levels": [{"charges": "+1/0", "above_valence_band_eV": 0.16, "below_conduction_band_eV": 2.7}, {"charges": "0/-1", "above_valence_band_eV": 0.88, "below_conduction_band_eV": 1.99}], "formation_energy_with_fermi_level_at_valence_band_top_eV": {"+1": 2.29, "0": 2.45, "-1": 3.33}, "formation_energy_with_fermi_level_in_mid_gap_eV": 1.89, "growth_for_these_energies": {"favours_the_defect": "most", "chemical_potentials_from_elements_at_0_K_eV": {"Al": -0.33, "Hf": -0.88}, "in_equilibrium_with": ["I₂ gas at 1000 K and 1 bar", "solid HfAl₂ from the Materials Project"]}, "unpaired_electrons": {"+1": 0, "0": 1, "-1": 0}, "capture_of_a_carrier": {"charge_before": 0, "captures": "electron", "zero_phonon_line_eV": 1.99, "relaxation_energy_eV": 0.84, "mean_phonon_energy_meV": 18, "huang_rhys_factor": 47.9, "classical_barrier_to_nonradiative_capture_eV": 0.39, "emission_peak_if_radiative_eV": 1.14, "emission_width_at_300_K_eV": 0.5}}, "structure": {"cell": {"a": 11.801, "b": 11.813, "c": 12.918, "beta": 116.36}, "sites": [["Hf", "8f", 0.0772, 0.1385, 0.1248], ["I", "8f", 0.0535, 0.3658, 0.115], ["I", "8f", 0.0633, 0.1161, 0.6201], ["I", "8f", 0.1742, 0.1172, 0.37], ["I", "8f", 0.1898, 0.3759, 0.8645]], "relaxed_in": "r²SCAN+rVV10", "starting_structure": "a measured one from the Crystallography Open Database"}, "ground_state": {"method": "r²SCAN+rVV10", "program": "our DFT code", "energy_above_hull_meV_per_atom": 0, "magnetic_order": "none"}, "notes_on_the_results": {"notes": ["Aligned by the mean electrostatic potential, HSE06's valence-band top lies 0.31 eV below r²SCAN+rVV10's, and its conduction-band bottom 0.24 eV above r²SCAN+rVV10's, whose gap is 2.31 eV with the supercell's settings. These values leave out spin–orbit coupling, which narrows the ground state's gap by 0.28 eV. Unless it is said below, a deep level stays put while those edges move, so its depth changes by that edge's shift.", "At a charge of −1, it has 6 I at 2.59 to 3.03 Å, where Hf had 6 I at 2.70 to 3.01 Å. At a charge of 0, with one unpaired electron and 93% of the atoms' spin on two I, it has 6 I at 2.70 to 2.77 Å, where Hf had 6 I at 2.70 to 3.01 Å, and lies 0.3 Å off the site, and two I have formed a bond of 3.32 Å. At a charge of +1, it has 6 I at 2.66 to 2.82 Å, where Hf had 6 I at 2.70 to 3.01 Å, and lies 0.7 Å off the site, and 3 I atoms have moved 0.8 to 0.9 Å off their sites, and two I have formed a bond of 3.01 Å.", "At a charge of 0 the defect can capture an electron from the conduction-band bottom, which frees 1.99 eV. The atoms then move, by 7.1 amu^½ Å in mass-weighted distance, and give 0.84 eV to phonons, so the emission peaks at 1.14 eV. Of that relaxation, 0.10 eV is the correction for the cell's size, mostly for the ions' polarisation beyond it. The motion and its forces are only those within the cell. By the forces that set off that motion, the phonons' mean energy is 18 meV, and so the Huang–Rhys factor is 48. That makes the band 0.29 eV wide at half its height in the cold, and 0.50 eV at 300 K. The two states' parabolas cross 0.39 eV up, which is the classical barrier to capture without light. Any error in HSE06's gap passes into these energies. Stiff modes rule the phonons' mean energy, so the Huang–Rhys factor is a lower bound. In our tests in GaN, this method's emission peaks were 0.15 to 0.9 eV too low.", "The level (+1/0) lies inside r²SCAN's own valence band, and would leave the gap if it moved with that edge to HSE06's. By this method, the last hole at a charge of +1 is bound hardly more deeply, if at all, than one that traps itself in the perfect crystal, which gains 0.23 eV with its self-interaction avoided. So it may belong or pass to the host, and that charge may not be stable. This Al has no valence electron left to give once the defect's charge is −1, so at +1 the further holes are on the host's atoms. Only the nearest neighbours are listed, so longer bonds may be left out. HSE06 often makes so wide a gap too narrow, by a few tenths of an eV or, in the widest, by over 2 eV, so levels may lie further from one edge or both than is given, and one just inside the true gap may be missed. The edges' error also passes into the formation energies of charged states, and of those with a shallow or localised carrier.", "The remaining notes are on the crystal's structure and ground state.", "The ground state's band edges weren't searched for again with spin–orbit coupling, so its gap with that may be too wide."]}, "run_times": {"this_property": ["Our DFT code, r²SCAN single point (20 atoms, 12 k-points): 16 s on 4 vCPUs (AMD EPYC).", "Our DFT code, r²SCAN single point (20 atoms, 75 k-points): 20 s on 16 vCPUs (AMD EPYC).", "Our DFT code, r²SCAN single point with band energies, 2 runs (20 atoms): 16 s (30 k-points, bands at 4 k-points) and 37 s (12 k-points, bands at 42 k-points) on 16 vCPUs.", "Our DFT code, r²SCAN single point with band energies (20 atoms, 12 k-points, bands at 5 k-points): 25 s on 4 vCPUs (AMD EPYC).", "Our DFT code, HSE06 single point with band energies (20 atoms, 12 k-points, bands at 1 k-point): 6.4 min on 32 vCPUs (Intel Xeon).", "Our DFT code, r²SCAN DFPT Γ-point phonons, permittivity and Born charges with their ground state (20 atoms, 24 k-points, further k-points of its own for the field's response): 4.4 min on 16 vCPUs (Intel Xeon).", "pydefect, finite-size charge corrections, 11 runs: 2 to 4 s each on 4 vCPUs (Intel Xeon), summing to 28 s.", "Its runs, timed or not, include those on the perfect crystal, and any on an element, but not those behind its hull of competing phases."]}}